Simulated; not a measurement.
{"formula": "Tl8HfMo6O24", "space_group": "C2/m", "property": "orbital make-up of the electronic states", "method": {"name": "r²SCAN, with Löwdin's projections of the states", "program": "our DFT code", "known_error": "In our tests on 61 crystals, our DFT code and VASP agreed within 0.05 eV on a centre and 1 point on a share nine times in ten, but another choice of orbitals often changes a share by 10 to 60% of itself, and typically moves a centre by 0.1 eV, or by 0.3 for an early metal's d and 0.7 for a metal's p."}, "notes": ["Our DFT code projects the states on free atoms' orbitals, made orthogonal by Löwdin's method, and our own script averages over energy, so counts and shares are approximate.", "A shell's centre is the mean energy of the middle 80% of its filled states, over all its element's atoms, and its marks are the means around their 10% and 90% points. Its count includes its share of the bonds, so a formally empty shell has one too.", "What a shell has below the lowest energy that is counted, as in the 2s bands of N, O and F, is left out, so its count can be short.", "Energies are from the valence-band top, and states are counted down to −12 eV, or −17 for Tl 6s. A shell may have gaps between its marks, so its centre is a mean and needn't be a level. Weight in a distant band can pull a mark far out, and the centre too.", "The shares of the highest filled and the lowest empty state are means over any states that are degenerate with them. Those within 0.3 eV can differ, since a flatter band nearby can outweigh that state.", "The rest of the states lies in shells that aren't named, such as most elements' outer s, or in no orbital, as between the atoms. Most metals' empty p shells aren't projected on, so their neighbours' counts and shares take in part of that weight.", "These states are calculated without spin–orbit coupling, which would split Hf 5d and Tl 6p.", "The remaining notes are on the crystal's structure and ground state.", "In a wide-gap oxide of Ti, V, Nb, Ta, Mo or W, the gap in r²SCAN is typically 0 to 15% below the measured edge of absorption, by our tests.", "With spin–orbit coupling a gap in r²SCAN is usually too narrow, so it needn't be nearer the real one than the gap without."], "caution": "The crystal's structure or ground state is in some doubt; see the notes after the results.", "structure": {"cell": {"a": 9.955, "b": 18.965, "c": 7.873, "beta": 108.49}, "sites": [["Tl", "4g", 0, 0.3351, 0], ["Tl", "4i", 0.2203, 0, 0.1485], ["Tl", "8j", 0.1898, 0.3238, 0.6071], ["Hf", "2c", 0, 0, 0.5], ["Mo", "4i", 0.3895, 0, 0.7152], ["Mo", "8j", 0.1021, 0.157, 0.795], ["O", "4i", 0.2176, 0, 0.5373], ["O", "4i", 0.3501, 0, 0.9164], ["O", "8j", 0.0096, 0.4256, 0.2979], ["O", "8j", 0.0139, 0.229, 0.2644], ["O", "8j", 0.0141, 0.0757, 0.6939], ["O", "8j", 0.1747, 0.1475, 0.0284], ["O", "8j", 0.2399, 0.1751, 0.7086]], "relaxed_in": "r²SCAN", "starting_structure": "a calculated one from the Materials Project"}, "values": {"filled_shells": {"Tl 6s": {"electrons_per_atom": 1.8, "centre_eV": -2.44, "lower_mark_eV": -5.0, "upper_mark_eV": -0.3}, "Tl 6p": {"electrons_per_atom": 0.5, "centre_eV": -3.1, "lower_mark_eV": -4.9, "upper_mark_eV": -1.1}, "Hf 5d": {"electrons_per_atom": 1.6, "centre_eV": -3.84, "lower_mark_eV": -5.1, "upper_mark_eV": -2.0}, "Mo 4d": {"electrons_per_atom": 3.4, "centre_eV": -3.99, "lower_mark_eV": -5.0, "upper_mark_eV": -2.6}, "O 2p": {"electrons_per_atom": 4.7, "centre_eV": -2.33, "lower_mark_eV": -4.5, "upper_mark_eV": -0.8}}, "shares_within_0.3_eV_of_the_valence_band_top_percent": {"O 2p": 59, "Tl 6s": 35, "Mo 4d": 2, "Tl 6p": 1, "the rest": 2}, "shares_within_0.3_eV_of_the_conduction_band_bottom_percent": {"Mo 4d": 44, "O 2p": 23, "Tl 6p": 21, "Hf 5d": 7, "the rest": 5}, "shares_of_the_highest_filled_state_percent": {"O 2p": 59, "Tl 6s": 36, "Mo 4d": 2, "Tl 6p": 1, "the rest": 2}, "shares_of_the_lowest_empty_state_percent": {"Mo 4d": 35, "Tl 6p": 32, "O 2p": 16, "Hf 5d": 6, "the rest": 10}}, "ground_state": {"method": "r²SCAN", "program": "our DFT code", "energy_above_hull_meV_per_atom": 0, "magnetic_order": "none"}, "notes_on_the_results": {"notes": ["The remaining notes are on the crystal's structure and ground state.", "The ground state's band edges weren't searched for again with spin–orbit coupling, so its gap with that may be too wide."]}, "run_times": {"this_property": ["Our DFT code, r²SCAN single point with density of states (39 atoms, 36 k-points, 392-point k-mesh for the density of states): 2.6 min on 16 vCPUs (AMD EPYC)."]}}